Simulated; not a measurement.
{"formula": "C22H24O6S2", "space_group": "P-1", "property": "band gap", "method": {"name": "HSE06, without phonons or spin–orbit coupling, but for the values that name the coupling", "program": "dft", "known_error": "In our tests on crystals of molecules or rare-gas atoms, HSE06's gap was 2 to 4.6 eV narrower than our G₀W₀'s and 3.8 narrower than one measured band gap, though 0.3 above one edge of absorption."}, "notes": ["Coordinates of k are in the reciprocal axes of the conventional cell."], "structure": {"cell": {"a": 5.522, "b": 7.252, "c": 12.322, "alpha": 90.37, "beta": 93.38, "gamma": 100.49}, "sites": [["C", "2i", 0.0147, 0.2736, 0.1286], ["C", "2i", 0.0233, 0.688, 0.7632], ["C", "2i", 0.164, 0.4186, 0.3022], ["C", "2i", 0.171, 0.8286, 0.0459], ["C", "2i", 0.2467, 0.335, 0.0884], ["C", "2i", 0.2913, 0.8538, 0.4922], ["C", "2i", 0.325, 0.0101, 0.4114], ["C", "2i", 0.3689, 0.9323, 0.2998], ["C", "2i", 0.3938, 0.4879, 0.2622], ["C", "2i", 0.4111, 0.3925, 0.6658], ["C", "2i", 0.4328, 0.4416, 0.1554], ["H", "2i", 0.0354, 0.9101, 0.0714], ["H", "2i", 0.1304, 0.448, 0.3858], ["H", "2i", 0.1263, 0.6861, 0.0769], ["H", "2i", 0.1555, 0.0678, 0.4055], ["H", "2i", 0.2021, 0.7392, 0.732], ["H", "2i", 0.2166, 0.8188, 0.2746], ["H", "2i", 0.232, 0.435, 0.669], ["H", "2i", 0.2836, 0.2994, 0.0062], ["H", "2i", 0.355, 0.8943, 0.0773], ["H", "2i", 0.3719, 0.0462, 0.242], ["H", "2i", 0.3879, 0.5112, 0.8764], ["H", "2i", 0.4584, 0.4001, 0.5811], ["O", "2i", 0.1063, 0.7353, 0.4862], ["O", "2i", 0.1828, 0.8244, 0.9306], ["O", "2i", 0.4788, 0.8341, 0.5621], ["S", "2i", 0.3393, 0.1468, 0.7064]], "relaxed_in": "r²SCAN+rVV10", "starting_structure": "a measured one from the Crystallography Open Database"}, "values": {"band_gap_eV": 4.43, "gap_type": "direct", "valence_top_at": "zone-boundary point k = (0.5, 0, −0.5)", "conduction_bottom_at": "zone-boundary point k = (0.5, 0, −0.5)", "least_direct_gap_eV": 4.43, "band_gap_with_spin_orbit_eV": 4.43}, "ground_state": {"method": "r²SCAN+rVV10", "program": "dft", "energy_above_hull_meV_per_atom": 199, "band_gap_eV": 3.53, "magnetic_order": "none"}, "notes_on_the_results": {"notes": ["Spin–orbit coupling doesn't change the gap in r²SCAN on this structure, and so is taken not to change HSE06's."]}, "run_times": {"this_property": ["HSE06 single point with band energies (54 atoms, 16 k-points, bands at 4 k-points): 57 s on 16 vCPUs (Intel Xeon).", "r²SCAN single point, 2 runs (54 atoms): 8 s (24 k-points) and 32 s (96 k-points) on 16 vCPUs (Intel Xeon).", "r²SCAN single point with band energies, 3 runs (54 atoms, 24 k-points): from 9 s (bands at 24 k-points) to 27 s (bands at 109 k-points) on 16 vCPUs (Intel Xeon), summing to 46 s.", "r²SCAN+SOC single point with band energies (54 atoms, 24 k-points, with a search for the band edges over many further k-points): 29 s on 16 vCPUs (Intel Xeon).", "Together these used 46 vCPU-minutes.", "Of these, the runs added for a study of the band edges with spin–orbit coupling (methods run: r²SCAN, r²SCAN+SOC) used 31 vCPU-minutes.", "A calculation may also rest on runs that weren't added for it."]}}